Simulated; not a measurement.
{"formula": "CaSb2F12", "space_group": "C2", "property": "spin–orbit splittings at the band edges", "method": {"name": "r²SCAN with spin–orbit coupling", "program": "dft", "known_error": "In our tests on 11 semiconductors with no atom heavier than tellurium, r²SCAN's split-off energies were typically 5% under the measured ones (in Carrier and Wei, arXiv:cond-mat/0403409), while its gaps are usually too narrow, and its spin splittings have had only one test against measurement (Sakano et al., arXiv:1205.3005)."}, "notes": ["The bands, and so the gap, were made self-consistent with spin–orbit coupling, with no atom moved.", "Coordinates of k are in the reciprocal axes of the conventional cell.", "The remaining notes are on the crystal's structure and ground state.", "The gap of a halide in r²SCAN+rVV10 is typically 25 to 35% too narrow, by our tests."], "caution": "The crystal's structure or ground state is in some doubt; see the notes after the results.", "values": {"r²SCAN_gap_without_the_coupling_eV": 5.75, "r²SCAN_gap_with_the_coupling_eV": 5.76, "valence_top_at": "near k = (0.08, 1, −0.13)", "conduction_bottom_at": "Γ", "valence_spin_splitting_meV": 0, "valence_spin_splitting_coefficient_α_eV_Å": "under 0.05", "conduction_spin_splitting_meV": 0, "conduction_spin_splitting_coefficient_α_eV_Å": "under 0.05"}, "structure": {"cell": {"a": 5.096, "b": 8.771, "c": 9.594, "beta": 100.69}, "sites": [["Ca", "2a", 0, 0, 0], ["Sb", "4c", 0.0962, 0.6661, 0.2765], ["F", "4c", 0.0956, 0.5188, 0.8573], ["F", "4c", 0.0995, 0.8121, 0.8574], ["F", "4c", 0.1589, 0.1678, 0.8576], ["F", "4c", 0.1881, 0.6643, 0.6269], ["F", "4c", 0.21, 0.0076, 0.6267], ["F", "4c", 0.2154, 0.3262, 0.6263]], "relaxed_in": "r²SCAN+rVV10", "starting_structure": "a guess, made by putting other elements into another crystal's structure, and relaxing or resizing it with learned potentials"}, "ground_state": {"method": "r²SCAN+rVV10", "program": "dft", "energy_above_hull_meV_per_atom": 7, "magnetic_order": "none"}, "notes_on_the_results": {"notes": ["Without the coupling, neither edge is a threefold level that lies clear of the other bands, so no split-off energy is given.", "Spins at the valence edge: the band's two branches lie within 1 meV of each other. Near the zone-boundary point k = (0, 1, 0) they have no splitting that is linear in k, or one with a coefficient under 0.05 eV Å.", "Spins at the conduction edge: the band's two branches lie within 1 meV of each other. Near Γ they have no splitting that is linear in k, or one with a coefficient under 0.05 eV Å.", "The remaining notes are on the crystal's structure and ground state.", "The crystal's relaxation began in space group P1 with 15 atoms in the primitive cell, and ended within 0.03 Å of the higher symmetry of space group C2.", "The crystal lies 7 meV per atom above another structure of this formula, one built by analogy with a form of MnSb₂F₁₂, in space group P-1."]}, "run_times": {"this_property": ["r²SCAN single point (15 atoms, 60 k-points): 19 s on 4 vCPUs (AMD EPYC).", "r²SCAN single point (15 atoms, 224 k-points): 16 s on 16 vCPUs (AMD EPYC).", "r²SCAN single point with band energies (15 atoms, 60 k-points, bands at 133 k-points): 19 s on 16 vCPUs (AMD EPYC).", "r²SCAN single point with band energies (15 atoms, 60 k-points, bands at 30 k-points): 26 s on 4 vCPUs (AMD EPYC).", "r²SCAN+SOC single point with band energies (15 atoms, 60 k-points, with a search for the band edges over many further k-points): 51 s on 16 vCPUs (AMD EPYC).", "Together these used 26 vCPU-minutes."]}}